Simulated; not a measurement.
{"formula": "Rb2LiAsS4", "space_group": "Fddd", "property": "relaxed structure and formation energy", "method": {"name": "r²SCAN+rVV10", "program": "dft"}, "notes": ["A learned potential took the relaxation's first steps, and DFT finished it. No distortion of lower symmetry was looked for, except any that an order of spins or orbitals brings, so the crystal may be unstable against one.", "The hull is built from a list of measured and predicted phases of these elements, in the same method. Most of those were relaxed by a learned potential and then loosely by DFT, which in a few left the potential's cell as it was.", "The formation energy is relative to bcc Rb, bcc Li, grey As and orthorhombic S₈.", "Our list of phases has no other structure of this formula, so none was compared.", "The gap in r²SCAN+rVV10 is typically 20 to 30% too narrow, by our tests."], "values": {"formation_energy_eV_per_atom": -0.999, "energy_above_hull_meV_per_atom": 31, "cohesive_energy_eV_per_atom": 3.33, "band_gap_eV": 2.41, "gap_is_direct": false, "least_direct_gap_eV": 2.43, "density_g_per_cm3": 2.84, "volume_Å3_per_atom": 27.87, "magnetic_order": "none", "dimensions_of_bonding": 3, "is_polar": false, "nearest_neighbours_Å": {"As–S": 2.17, "Li–S": 2.39, "Rb–S": 3.4}, "neighbours": {"Rb": "8 S at 3.40 to 3.69 Å", "Li": "4 S at 2.39 Å [LiS₄ tetrahedron, angles 95 to 119°]", "As": "4 S at 2.17 Å [AsS₄ tetrahedron]", "S": "1 As at 2.17 Å, 1 Li at 2.39 Å and 4 Rb at 3.40 to 3.69 Å"}, "shortest_distances_of_other_pairs_Å": {"Rb–Li": 3.95, "Rb–As": 3.95}, "lowest_mixture_of_other_formulas": [{"formula": "Rb3AsS4", "space_group": "Pnma", "share_of_atoms": 0.5, "formation_energy_eV_per_atom": -1.069, "structure_is_from": "Alexandria"}, {"formula": "RbLi2AsS4", "space_group": "I-42m", "share_of_atoms": 0.5, "formation_energy_eV_per_atom": -0.991, "structure_is_from": "Alexandria"}], "energy_above_that_mixture_meV_per_atom": 31}, "structure": {"origin_choice": 2, "cell": {"a": 5.771, "b": 13.046, "c": 23.692}, "sites": [["Rb", "16g", 0.125, 0.125, 0.3033], ["Li", "8a", 0.125, 0.125, 0.125], ["As", "8b", 0.125, 0.125, 0.625], ["S", "32h", 0.0941, 0.2778, 0.8233]], "relaxed_in": "r²SCAN+rVV10", "before_relaxation": {"source": "a calculated one from the Alexandria database", "space_group": "Fddd", "origin_choice": 2, "cell": {"a": 5.881, "b": 13.588, "c": 24.341}, "sites": [["Rb", "16g", 0.125, 0.125, 0.3051], ["Li", "8a", 0.125, 0.125, 0.125], ["As", "8b", 0.125, 0.125, 0.625], ["S", "32h", 0.0924, 0.2802, 0.8245]]}}, "notes_on_the_results": {"notes": ["Through its 4 S, Li shares edges with 2 As. Through its 4 S, As shares edges with 2 Li. That count leaves out Rb.", "No moments survive from a start with parallel spins.", "The band gap is indirect, from Γ to a point near k = (0.47, 0, 0). The least direct gap lies at Γ. Here k is in the reciprocal axes of the conventional cell."], "on_the_method": {"known_error": "On compounds with a large volume per atom in our tests, it missed measured formation enthalpies by 0.06 eV per atom and volumes by 1.7% on average. Its competing phases and elements may have used any of our builds. Put on one zero, their energies agreed within 0.13 meV per atom in nine of ten, but about one magnetic run in fifty ended in another state."}}, "run_times": {"relaxation_and_ground_state": ["The learned potential PET-MAD, first guess at the structure, which DFT may not use (16 atoms): 16 s on 4 vCPUs (Intel Xeon).", "r²SCAN+rVV10 single point (16 atoms, 20 k-points, spin-polarised): 20 s on 4 vCPUs (Intel Xeon).", "r²SCAN+rVV10 single point (16 atoms, 120 k-points): 13 s on 16 vCPUs (Intel Xeon).", "r²SCAN+rVV10 relaxation (16 atoms, 20 k-points, 5 steps): 10 s on 16 vCPUs (Intel Xeon).", "r²SCAN+rVV10 single point with band energies, 3 runs (16 atoms, 20 k-points): from 5 s (bands at 42 k-points) to 11 s (bands at 29 k-points) on 16 vCPUs, summing to 24 s.", "Together these used 15 vCPU-minutes."]}}